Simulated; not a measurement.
{"formula": "Gd2Pd3PtSn2", "space_group": "P3m1", "property": "Mössbauer parameters", "of": {"nucleus": "119Sn"}, "method": {"name": "r²SCAN", "program": "dft", "known_error": "In our tests its isomer shifts missed 27 measured ones by 0.12 mm/s on average, and its splittings were typically a quarter off, and too large for tin(II)."}, "notes": ["The parameters are for atoms at rest. Velocities are for the γ ray of 23.87 keV. The splitting has the sign of eQVzz, for the excited level's tabulated quadrupole moment Q of −132 mb (Stone, IAEA, INDC(NDS)-0833, 2021). A site's number counts its element's sites in the structure's order.", "The hyperfine field rests on the calculated magnetic order, leaves out its orbital and dipolar parts, and isn't given as a value. At Sb in Pd₂MnSb it was 15% too large (Phys. Rev. C 13, OSTI 7362589).", "The isomer shift is against CaSnO₃ or SnO₂, from the density at the nucleus by a straight line that is fitted to the measured shifts of 27 sites. How well it ranks similar crystals hasn't been tested.", "Spin–orbit coupling is left out, which can move the gradients at and beside Gd, Pt and Sn. In our tests it moved some heavy elements' by next to nothing, and Bi's in Bi₂Se₃ by over half.", "The gradients are those of the magnetic state, whose order, uneven filling of the orbitals or slight distortion can give a site a gradient or an asymmetry that the structure's symmetry forbids.", "The remaining notes are on the crystal's structure and ground state.", "r²SCAN can choose the wrong magnetic order in a metal."], "caution": "The crystal's structure or ground state is in some doubt; see the notes after the results.", "structure": {"cell": {"a": 4.568, "c": 9.066}, "sites": [["Gd", "1a", 0, 0, 0], ["Gd", "1b", "1/3", "2/3", 0.4966], ["Pd", "1a", 0, 0, 0.3354], ["Pd", "1a", 0, 0, 0.6651], ["Pd", "1b", "1/3", "2/3", 0.8296], ["Pt", "1b", "1/3", "2/3", 0.1625], ["Sn", "1c", "2/3", "1/3", 0.2446], ["Sn", "1c", "2/3", "1/3", 0.745]], "relaxed_in": "r²SCAN", "starting_structure": "a calculated one from the Open Quantum Materials Database"}, "values": {"sites": {"Sn1": {"isomer_shift_mm_per_s": 1.6, "quadrupole_splitting_mm_per_s": -1.25, "Vzz_1e21_V_per_m2": 15.1, "asymmetry": 0, "Vzz_axis": "along c", "contact_hyperfine_field_T": null}, "Sn2": {"isomer_shift_mm_per_s": 1.66, "quadrupole_splitting_mm_per_s": -1.45, "Vzz_1e21_V_per_m2": 17.5, "asymmetry": 0, "Vzz_axis": "along c", "contact_hyperfine_field_T": null}}, "mean_isomer_shift_mm_per_s": 1.63}, "ground_state": {"method": "r²SCAN", "program": "dft", "energy_above_hull_meV_per_atom": 5, "magnetic_order": "ferromagnetic", "kind_of_order_is_decided_in_this_method": false}, "notes_on_the_results": {"notes": ["At Sn1 the calculation gives a contact hyperfine field of −18.3 T, counted as positive along the crystal's net spin moment.", "At Sn2 the calculation gives a contact hyperfine field of −16.5 T, counted as positive along the crystal's net spin moment.", "By Löwdin's projections, Sn1's valence shell holds 1.37 s and 2.92 p electrons, of which the p orbital along the axis of Vzz holds 0.90 electrons, and the two across it 1.01 each on average; Sn2's valence shell holds 1.36 s and 2.95 p electrons, of which the p orbital along the axis of Vzz holds 0.89 electrons, and the two across it 1.03 each on average. These counts move charge from anions to cations, so they compare only between sites with like neighbours, and to about 0.03 electron. In our tests an imbalance of under 0.2 electron followed the gradient poorly. In a few test crystals an s electron was worth about +3.6 mm/s of shift, and a p electron −0.4.", "The remaining notes are on the crystal's structure and ground state.", "The magnetic order is undecided, since the lowest states are too close to rank with confidence."]}, "run_times": {"this_property": ["r²SCAN single point with electric field gradients, 2 runs (8 atoms, spin-polarised): 71 s (1,344 k-points) and 6.8 min (2,916 k-points) on 16 vCPUs.", "r²SCAN single point (8 atoms, 576 k-points, spin-polarised): 87 s on 16 vCPUs (Intel Xeon).", "Together these used 2.5 vCPU-hours."]}}